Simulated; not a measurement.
{"formula": "Ba3Fe2MoO9", "space_group": "P-3m1", "property": "band gap", "method": {"name": "HSE06, without phonons or spin–orbit coupling", "program": "dft", "known_error": "In our tests on 44 magnetic insulators of 3d metals, HSE06 missed the measured gap, mostly an edge of absorption, by 0.7 eV on average, and was usually too wide."}, "notes": ["Excitations within a partly filled d shell can absorb light far below this gap.", "The remaining notes are on the crystal's structure and ground state.", "r²SCAN+U can choose the wrong magnetic order, or give one to a crystal that really has none."], "values": {"band_gap_eV": 3.27, "gap_type": "indirect", "valence_top_at": "A", "conduction_bottom_at": "L", "least_direct_gap_eV": 3.38, "least_direct_gap_at": "A", "sizes_of_the_largest_moments_within_atomic_spheres_μB": {"Fe": 3.91}}, "structure": {"cell": {"a": 5.706, "c": 7.012}, "sites": [["Ba", "1a", 0, 0, 0], ["Ba", "2d", "1/3", "2/3", 0.3296], ["Fe", "2d", "1/3", "2/3", 0.8525], ["Mo", "1b", 0, 0, 0.5], ["O", "3e", 0.5, 0, 0], ["O", "6i", 0.1598, 0.8402, 0.658]], "relaxed_in": "r²SCAN+U (U = 2.5 eV on Fe and 2.7 eV on Mo)", "starting_structure": "a calculated one from the Alexandria database"}, "ground_state": {"method": "r²SCAN+U", "program": "dft", "energy_above_hull_meV_per_atom": 0, "band_gap_eV": 2.41, "magnetic_order": "antiferromagnetic"}, "run_times": {"this_property": ["HSE06 single point with band energies (15 atoms, 36 k-points, bands at 4 k-points, spin-polarised): 63 s on 16 vCPUs (AMD EPYC)."]}}